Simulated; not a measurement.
{"formula": "ThAu2Al2", "space_group": "P4/nmm", "property": "electron–phonon coupling and superconductivity", "method": {"name": "Harmonic phonons and their coupling to the electrons by linear response in PBEsol, with spin–orbit coupling, and then the isotropic Eliashberg equations, with an assumed μ* of 0.13, the conventional value (arXiv:cond-mat/9604124), which we take at the phonons' root mean square energy", "program": "dft", "known_error": "In our tests on 11 heavy superconductors it gave 0.4 to 3.4 times the measured transition temperatures, and typically 0.8 times."}, "notes": ["The mesh of phonons stands for a supercell 12 Å wide. The electrons' smearing of 0.4 eV, with which the phonons were calculated, can hide a weak charge-density wave.", "A transition temperature of zero means that none was found down to 0.1 K.", "Our own script gets the gap at 0 K, which is Δ and not 2Δ, from the isotropic transition by Mitrović's fit, the coherence length from that gap, and the penetration depth from λ and the plasma energy, as means over directions for a crystal without defects.", "It's in PBEsol since the DFT code's linear response in r²SCAN doesn't take spin–orbit coupling."], "caution": "Some of these results are doubtful; see the notes after them.", "values": {"electron_phonon_coupling_lambda": 0.37, "lambda_by_the_element_that_moves": {"Th": 0.1, "Au": 0.2, "Al": 0.07}, "three_lowest_branches_share_of_lambda_percent": 24, "most_strongly_coupled_share_of_the_zone_that_gives_half_of_lambda_percent": 44, "superconducting_temperature_K": 0.12, "superconducting_temperature_at_other_mu_star_K": {"0.10": 0.3, "0.16": 0}, "superconducting_temperature_anisotropic_K": 0.14, "superconducting_temperature_by_mcmillans_formula_K": 0.13, "superconducting_temperature_by_allen_and_dynes_formula_K": 0.13, "superconducting_gap_meV": 0.018, "london_penetration_depth_nm": 56, "coherence_length_nm": 4700, "sommerfeld_coefficient_with_phonon_enhancement_mJ_per_K2_per_mol_of_formula_units": 7.1, "states_of_both_spins_at_fermi_level_per_eV_per_atom": 0.44, "plasma_energy_eV": 4.1, "root_mean_square_fermi_speed_1e6_m_per_s": 0.54, "coupling_weighted_logarithmic_mean_phonon_energy_meV": 11, "coupling_weighted_root_mean_square_phonon_energy_meV": 17, "lambda_times_mean_square_phonon_energy_meV2": 100, "phonon_energy_below_which_half_of_lambda_lies_meV": 9.3, "highest_phonon_energy_meV": 44}, "structure": {"origin_choice": 2, "cell": {"a": 4.391, "c": 10.435}, "sites": [["Th", "2c", 0.25, 0.25, 0.2475], ["Au", "2a", 0.75, 0.25, 0], ["Au", "2c", 0.25, 0.25, 0.63], ["Al", "2b", 0.75, 0.25, 0.5], ["Al", "2c", 0.25, 0.25, 0.8694]], "relaxed_in": "r²SCAN", "starting_structure": "a calculated one from the Materials Project"}, "ground_state": {"method": "r²SCAN", "program": "dft", "energy_above_hull_meV_per_atom": 0, "magnetic_order": "none"}, "notes_on_the_results": {"notes": ["The values aren't for the structure given, but for the one to which it relaxes again in PBEsol without spin–orbit coupling, where its volume is 1.9% smaller.", "The anisotropic transition temperature is from equations that let the gap vary over the Fermi surface, and follow the density of states away from the Fermi level. At a quarter of that temperature, the middle 90% of the states at the Fermi level have gaps of 0.015 to 0.028 meV, a spread of 66% of their mean. With a transition under 1 K, that spread is unsure, and isn't among the values.", "With an eighth of the points on the mesh for the Fermi surface, λ comes out 5% higher, and the transition within 0.1 K. The full mesh's density of states is within 3% of the converged one. The phonons' own mesh wasn't refined. The phonons were calculated directly at only some of the wavevectors that would double the primitive cell, so an instability there could be missed. They are only interpolated at q = (0, 0, 0.5), q = (0.5, 0, 0.5) and q = (0.5, 0.5, 0.5) in the reciprocal axes of the cell that is given."]}, "run_times": {"this_property": ["PBEsol single point, 2 runs (10 atoms): 5 s (64 k-points) and 13 s (432 k-points) on 4 vCPUs (AMD EPYC).", "PBEsol relaxation (10 atoms, 196 k-points, 6 steps): 49 s on 4 vCPUs (AMD EPYC).", "PBEsol+SOC DFPT electron–phonon coupling with its ground state, Boltzmann resistivity and Eliashberg equations (10 atoms, 216 k-points, 8-point q-mesh, 4,096-point fine k- and q-mesh): 1.9 h on 60 vCPUs (AMD EPYC).", "Together these used 113 vCPU-hours."]}}